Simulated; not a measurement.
{"formula": "SrCdTc2O8", "space_group": "I-4", "property": "effective masses", "method": {"name": "r²SCAN without spin–orbit coupling or phonons, as the bare bands' conductivity masses, averaged over each edge's carriers at 300 K", "program": "The DFT code and BoltzTraP2 26.3.1", "known_error": "We have no test on magnets or on bands as narrow as its holes', whose masses depend strongly on the functional, and whose real carriers often hop as small polarons."}, "notes": ["A carrier's mass is the harmonic mean over directions.", "The distance to the next band is the least at one k-point, among the states within 0.1 eV of the edge.", "A density-of-states mass is that of one band with both spins which would hold as many carriers.", "The moments are held in their order, which a real crystal may have lost at 300 K. Another order, even of nearly the same energy, can halve or double a heavy mass.", "Coordinates of k are in the reciprocal axes of the conventional cell.", "The remaining notes are on the crystal's structure and ground state.", "r²SCAN can choose the wrong magnetic order, or give one to a crystal that really has none."], "caution": "Some of these results are doubtful; see the notes after them.", "structure": {"cell": {"a": 5.274, "c": 11.66}, "sites": [["Sr", "2a", 0, 0, 0], ["Cd", "2c", 0, 0.5, 0.25], ["Tc", "2b", 0, 0, 0.5], ["Tc", "2d", 0, 0.5, 0.75], ["O", "8g", 0.1385, 0.25, 0.4202], ["O", "8g", 0.1609, 0.7403, 0.8269]], "relaxed_in": "r²SCAN", "starting_structure": "a calculated one from the Alexandria database"}, "values": {"electron_mass_mₑ": 1.3, "electron_masses_by_direction_mₑ": {"in the ab plane": 2.1, "along c": 0.7}, "electron_density_of_states_mass_mₑ": 0.83, "effective_density_of_conduction_states_at_300_K_per_cm3": 1.9e+19, "conduction_bottom_at": "zone-boundary point k = (0, 0, 1)", "distance_to_the_next_conduction_band_of_its_spin_eV": 0.27, "distance_to_the_conduction_bottom_of_the_other_spin_eV": 0.28, "hole_mass_mₑ": 7.0, "hole_masses_by_direction_mₑ": {"in the ab plane": 5.2, "along c": 23}, "hole_density_of_states_mass_mₑ": 13, "effective_density_of_valence_states_at_300_K_per_cm3": 1.1e+21, "valence_top_at": "near k = (0.57, 0.03, 0)", "distance_to_the_next_valence_band_of_its_spin_eV": 2.78, "distance_to_the_valence_top_of_the_other_spin_eV": 0.04}, "ground_state": {"method": "r²SCAN", "program": "dft", "energy_above_hull_meV_per_atom": 39, "magnetic_order": "ferrimagnetic"}, "notes_on_the_results": {"notes": ["HSE06 puts the valence top at zone-boundary point k = (0.5, 0, 0.5), so the holes' masses may differ from these.", "The gap of these bands, 0.11 eV, is well under HSE06's, 1.38, but HSE06 can overstate the gaps of such compounds, so either may be the nearer.", "The real crystal may be a metal, without these band edges.", "The remaining notes are on the crystal's structure and ground state.", "Its opposed Tc moments are equal, as in an antiferromagnet, and it counts as ferrimagnetic only because no symmetry relates their sites.", "Without a U, the gap in r²SCAN of a compound with moments on an open d shell can be several times too narrow."]}, "run_times": {"this_property": ["r²SCAN single point with band energies, 5 runs (12 atoms, 256 k-points, spin-polarised): from 23 s (bands at 67 k-points) to 66 s (bands at 290 k-points) on 16 vCPUs (Intel Xeon), summing to 3.8 min.", "r²SCAN single point with band energies (12 atoms, 256 k-points, bands at 1 k-point, spin-polarised): 28 s on 4 vCPUs (Intel Xeon).", "BoltzTraP2, band interpolation and Boltzmann transport (12 atoms, 5 bands, 452 irreducible k-points): 8 s on 4 vCPUs (Intel Xeon).", "Together these used 63 vCPU-minutes."]}}